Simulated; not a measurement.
{"property": "how strain changes a hop's barrier", "host": "zinc-blende GaP", "formula": "GaP", "defect": "an interstitial Ag", "symbol": "Ag_i", "method": "Plane-wave PAW DFT, in a supercell of 256 sites with one k-point away from Γ, Gaussian smearing of 0.01 eV and no symmetry, at 0 K and without vibrations, dispersion or spin–orbit coupling. The starts are the lowest form and the highest saddle of the lowest path for long-range travel that a search with elastic bands had found in r²SCAN, without strain and with an older build. r²SCAN relaxed the atoms to 0.005 eV/Å without strain, and to 0.01 at each strain of the series. The saddle, to twice those forces, came from a minimum-mode search that tested its curvature and order once but not its ends, and was mostly followed by relaxations across that mode and our own Newton steps along it. HSE06 and PBEsol each moved the atoms again, without strain. Each method has its own lattice and elastic constants, and its cutoff's middle is 450 eV in r²SCAN, 390 eV in HSE06 and 390 eV in PBEsol. Each relaxed cell was searched for lower electronic states. A strained one starts from the unstrained structure and magnetic order, so another form may come lower under strain. Dipoles come from the stress less the perfect supercell's, averaged over the defect's own symmetry. Charged formation energies have Kumagai and Oba's correction, with r²SCAN's static permittivity and its slope in the strain. Their dipoles take the band edge's own slope, in place of the program's estimated offset. A barrier is a plain difference of energies.", "known_error": "This kind missed its check against measurements. The main methods missed five measured migration volumes, all small, by 93% of their mean size on average. Only one was in a host with a gap, germanium, where r²SCAN has the right sign but over twice the size. No saddle's anisotropy was checked. A migration volume can depend on the supercell's size, mostly in oxides and Ge. In r²SCAN a larger supercell changed 13 of 77 migration volumes by over 10% and 0.5 Å³, with a median of 19% among those. Ten of them were among the 32 in oxides, and two among the five in Ge.", "definitions": "Strain and stress are positive in tension. The conventional cell's a lies along x and its b in the plane of x and y, and tensors are listed as xx, yy, zz, yz, xz and xy. The elastic dipole is minus the formation energy's slope in the strain, with the atoms' chemical potentials fixed. The relaxation volume is that energy's slope in the pressure, where 1 Å³ is 6.24 meV/GPa. It's the crystal's change of volume at a fixed number of sites. An atom's listed neighbours are only its nearest, and may leave out bonds that are over about a tenth longer. A charged defect's values depend on where its electrons go, and have the Fermi level tied to the valence band's top unless they name the conduction band. Where a strain splits either edge, dipoles and slopes take its mean. The barrier is the saddle's energy over the lowest form's, which needn't lie beside it, and leaves out the defect's formation. The migration dipole is the saddle's less the mean over the lowest form's orientations, and a positive migration volume means that pressure raises the barrier. Under biaxial strain the crystal is a film on the named plane with a free face, and under uniaxial stress a bar along the named direction with free sides, both by linear elasticity. Slopes are for the printed orientation under each equivalent plane or direction. The series takes at each sign the one that lowers the energy most, as if the defect could turn, and does so for the form and the saddle separately, so it gives the easiest copy of this hop, which needn't be enough for long-range travel. The barrier's slopes hold only while a strain splits the lowest form's orientations by less than kT.", "notes": ["Another form lay within 0.15 eV of the lowest, and could fall below it under strain.", "This charge needn't be the stable one at a given Fermi level."], "host_crystal": {"space_group": "F-43m", "a_b_c_Å": {"r²SCAN": [5.452, 5.452, 5.452], "HSE06": [5.465, 5.465, 5.465], "PBEsol": [5.438, 5.438, 5.438]}, "volume_per_atom_Å3": {"r²SCAN": 20.26, "HSE06": 20.4, "PBEsol": 20.1}, "bulk_modulus_GPa": {"r²SCAN": 88, "HSE06": 88, "PBEsol": 85}, "elastic_constants_in_r²SCAN_GPa": {"C11": 142, "C12": 61, "C44": 73}, "band_gap_eV": {"r²SCAN": 1.85, "HSE06": 2.27, "PBEsol": 1.46}, "gap_under_pressure_meV_per_GPa": {"r²SCAN": -19.1, "HSE06": -20.1, "PBEsol": -21.1}}, "lowest_form": {"charge": 1, "net_spin_μB": 0, "structure_in_r²SCAN": {"point_group_within_0.04_Å": "-43m", "in_words": "One Ag lies between the sites, with 4 P at 2.49 Å and 6 Ga at 2.82 Å.", "nearest_atoms_Å": ["Ag 0.00 0.00 0.00", "P -1.44 -1.44 1.44", "P 1.44 1.44 1.44", "P 1.44 -1.44 -1.44", "P -1.44 1.44 -1.44", "Ga 0.00 0.00 2.82", "Ga 0.00 0.00 -2.82", "Ga 0.00 -2.82 0.00", "Ga -2.82 0.00 0.00", "Ga 2.82 0.00 0.00", "Ga 0.00 2.82 0.00"]}, "Bader_charges_and_volumes_in_r²SCAN": "Ag +0.18 e and 16.7 Å³; the perfect host's Ga +0.92 e and 14.7 Å³; the perfect host's P -0.92 e and 25.8 Å³", "elastic_dipole_eV": {"r²SCAN": [10.0, 10.0, 10.0, 0.0, 0.0, 0.0], "HSE06": [9.8, 9.8, 9.8, 0.0, 0.0, 0.0], "PBEsol": [9.3, 9.3, 9.3, 0.0, 0.0, 0.0]}, "relaxation_volume_Å3": {"r²SCAN": 18.2, "HSE06": 17.9, "PBEsol": 17.5}, "relaxation_volume_with_the_Fermi_level_at_the_conduction_band_Å3": {"r²SCAN": 15.1, "HSE06": 14.7, "PBEsol": 14.1}}, "saddle": {"charge": 1, "net_spin_μB": 0, "structure_in_r²SCAN": {"point_group_within_0.04_Å": "3m", "in_words": "One Ag lies between the sites, with 3 P at 2.44 Å and 3 Ga at 2.50 Å.", "nearest_atoms_Å": ["Ag 0.00 0.00 0.00", "P 0.70 -2.23 -0.70", "P -2.23 0.70 -0.70", "P 0.70 0.70 2.23", "Ga -0.80 2.23 0.80", "Ga -0.80 -0.80 -2.23", "Ga 2.23 -0.80 0.80"]}, "Bader_charges_and_volumes_in_r²SCAN": "Ag +0.10 e and 17.1 Å³", "elastic_dipole_eV": {"r²SCAN": [11.7, 11.7, 11.7, 1.7, 1.7, -1.7], "HSE06": [11.5, 11.5, 11.5, 1.7, 1.7, -1.7], "PBEsol": [11.0, 11.0, 11.0, 1.5, 1.5, -1.5]}, "relaxation_volume_Å3": {"r²SCAN": 21.4, "HSE06": 21.0, "PBEsol": 20.7}, "relaxation_volume_with_the_Fermi_level_at_the_conduction_band_Å3": {"r²SCAN": 18.3, "HSE06": 17.8, "PBEsol": 17.3}}, "hop": {"largest_moves_between_its_ends": "Ag by (1.4, 1.4, -1.4) Å", "barrier_eV": {"r²SCAN": 0.32, "HSE06": 0.38, "PBEsol": 0.38}, "migration_dipole_eV": {"r²SCAN": [1.7, 1.7, 1.7, 1.7, 1.7, -1.7], "HSE06": [1.7, 1.7, 1.7, 1.7, 1.7, -1.7], "PBEsol": [1.7, 1.7, 1.7, 1.5, 1.5, -1.5]}, "migration_volume_Å3": {"r²SCAN": 3.2, "HSE06": 3.1, "PBEsol": 3.2}, "slopes_of_the_barrier": {"meV_per_%_of_biaxial_strain": {"(0 0 1), (0 1 0), (1 0 0)": {"r²SCAN": -20, "HSE06": -19, "PBEsol": -19}}, "meV_per_%_of_strain_under_uniaxial_stress": {"[1 1 0], [1 0 -1], [0 1 -1]": {"r²SCAN": 8, "HSE06": 8, "PBEsol": 6}, "[1 -1 0], [0 1 1], [1 0 1]": {"r²SCAN": -27, "HSE06": -27, "PBEsol": -25}}}, "classical_rates_with_an_assumed_prefactor_of_1e13_per_s": {"at_400_°C": {"log10_of_hops_per_s": {"r²SCAN": 10.6, "HSE06": 10.1, "PBEsol": 10.2}, "factor_at_1_GPa_of_pressure": {"r²SCAN": 0.71, "HSE06": 0.72, "PBEsol": 0.71}, "range_of_the_methods_in_decades": 0.5}}}, "agreement_of_the_methods": "Each of the defect's volumes and slopes has 3 methods. Of the 8 that aren't close to zero, they agree on every sign, and their range is a median 5% of the largest size.", "series_in_r²SCAN": {"hydrostatic_pressure": {"volume_change_%": [-1.5, 0.0, 1.5], "pressure_GPa": [1.36, 0.0, -1.27], "lowest_form": {"mean_distance_from_Ag_to_its_4_nearest_P_Å": [2.481, 2.49, 2.498]}, "saddle": {"mean_distance_from_Ag_to_its_3_nearest_P_Å": [2.427, 2.436, 2.445]}, "barrier_eV": [0.349, 0.322, 0.297]}, "biaxial_strain_on_(0 0 1)_unless_another_is_named": {"strain_%": [-2.0, -1.0, 0.0, 1.0, 2.0], "stress_GPa": [-3.24, -1.57, 0.0, 1.46, 2.83], "volume_change_per_unit_strain": 1.15, "lowest_form": {"mean_distance_from_Ag_to_its_4_nearest_P_Å": [2.477, 2.483, 2.49, 2.496, 2.503]}, "saddle": {"mean_distance_from_Ag_to_its_3_nearest_P_Å": [2.423, 2.429, 2.436, 2.443, 2.45]}, "barrier_eV": [0.366, 0.343, 0.322, 0.303, 0.285]}, "uniaxial_stress_along_[1 1 0]_unless_another_is_named": {"strain_%": [-1.0, 0.0, 1.0], "stress_GPa": [-1.52, 0.0, 1.45], "volume_change_per_unit_strain": 0.56, "lowest_form": {"mean_distance_from_Ag_to_its_4_nearest_P_Å": [2.487, 2.49, 2.493]}, "saddle": {"direction": ["[1 1 0]", null, "[1 -1 0]"], "mean_distance_from_Ag_to_its_3_nearest_P_Å": [2.435, 2.436, 2.441]}, "barrier_eV": [0.315, 0.322, 0.297]}}, "run_times": ["r²SCAN relaxation and search for lower states of the perfect supercell, in the DFT code (256 atoms): 176 s on 32 vCPUs (AMD EPYC).", "r²SCAN relaxation and search for lower states, in the DFT code (257 atoms): 339 s on 32 vCPUs (AMD EPYC 9755).", "r²SCAN relaxations and searches for lower states under strain of the perfect supercell, in the DFT code, 4 runs (256 atoms): 316 to 649 s each on 32 vCPUs (AMD EPYC).", "r²SCAN relaxations and searches for lower states under strain, in the DFT code (257 atoms): 2,458 s on 32 vCPUs (AMD EPYC 9755).", "r²SCAN saddle search and search for lower states, in the DFT code (257 atoms): 1,038 s on 32 vCPUs (AMD EPYC 9755).", "r²SCAN saddle searches and searches for lower states under strain, in the DFT code (257 atoms): 2,516 s on 32 vCPUs (AMD EPYC 9755).", "HSE06 relaxation and search for lower states of the perfect supercell, in the DFT code (256 atoms): 56 s on one H200.", "HSE06 relaxation and search for lower states, in the DFT code (257 atoms): 60 s on one H100.", "HSE06 saddle search and search for lower states, in the DFT code (257 atoms): 61 s on one H100.", "PBEsol relaxation and search for lower states of the perfect supercell, in the DFT code (256 atoms): 196 s on 16 vCPUs (AMD EPYC).", "PBEsol relaxation and search for lower states, in the DFT code (257 atoms): 325 s on 16 vCPUs (Intel Xeon 6975P-C).", "PBEsol saddle search and search for lower states, in the DFT code (257 atoms): 364 s on 16 vCPUs (Intel Xeon 6975P-C)."]}